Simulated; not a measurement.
{"material": "amorphous Nb₀.₇Ta₀.₃O₂.₁₄N₀.₂₄ on 4H-SiC", "family": "amorphous insulators on GaN and silicon carbide", "design": {"channel": "4H-SiC", "host": "Nb", "guest": "Ta", "share": 0.3, "nitrogen": 0.1}, "what": "one cell of amorphous Nb₀.₇Ta₀.₃O₂.₁₄N₀.₂₄", "formula": "Nb21Ta9N8O63", "method": "Quenched from the melt with the learned potential PET-MAD, which also gave the vibrations, and relaxed with its cell in r²SCAN (our DFT code). The gap with vibrations is from one snapshot, so its difference from the gap at rest is noisy. A gap is at Γ. It passes over one filled level for every 20 anions, and up to as many empty ones that are spread over fewer than ten atoms. The optical permittivity is from r²SCAN in VASP.", "check_against_measurements": {"summary": "Barriers for holes were compared with 18 photoemission values from three groups, mostly of simple oxides on GaN. A change of insulator within one group's values was 0.63 eV off, against 1.03 eV for predicting no change, but among the metal oxides alone it was hardly better than predicting no change. Barriers for electrons failed the same check (1.6 eV off, no better than no change), and oxynitrides, the interface's own dipole and the other properties are unchecked.", "properties": {"barrier for holes": {"bar": "missed, with an error in a change of 0.63 eV, where 0.5 was allowed and predicting no change gives 1.03", "least_change_taken_as_resolved": "0.65 eV"}}, "failed": {"barrier for electrons": "an error in a change of 1.63 eV, against a bar of 0.50 and 1.60 for predicting no change"}}, "known_limit": "Against 12 measured cases on GaN and SiC, ten of this method's conduction edges were within about 0.8 eV, as often high as low. MgO's was about 3 eV too low, and that of an oxide of Al and Ti 1.5 eV too high. So a change in the barrier for electrons between insulators was no better than predicting none.", "caveats": ["By our own rule, a cell is partly crystallised if its cations' strongest Bragg peak is over half a perfect crystal's. Glassy ones have 0.15 to 0.4 of it, and some lie between.", "The hybrid's gaps of these glasses can miss those of real films by about 2 eV either way. Silica's is 9.9 eV against a measured 8.9 (Afanas'ev and Stesmans, 2000), and MgO's barriers on GaN are 2.3 eV for holes and 0.1 for electrons, against a measured 1.2 and 2.8 (Supardan and colleagues, 2019)."], "quench_ps": 13.8, "partly_crystallised": false, "gap_ev": {"r2scan": 3.094, "hse06": 3.97, "dielectric_dependent_pbe0": 4.681, "dielectric_dependent_pbe0_with_vibrations": 4.526}, "cations": {"Nb": {"anions_around": 5.19, "median_bond_angstrom": 1.944}, "Ta": {"anions_around": 5.444, "median_bond_angstrom": 1.964}}, "largest_force_left_ev_angstrom": 0.051, "structure_from_learned_potential": {"lattice_angstrom": [[11.873, 0.0, 0.0], [0.0, 11.873, 0.0], [0.0, 0.0, 11.873]], "sites_fractional": [["O", 0.8757, 0.7787, 0.7368], ["Nb", 0.4783, 0.5617, 0.134], ["Nb", 0.1713, 0.1795, 0.2009], ["Nb", 0.9297, 0.7923, 0.0494], ["O", 0.5325, 0.1099, 0.6695], ["O", 0.5348, 0.03, 0.4504], ["O", 0.0151, 0.2991, 0.8182], ["Nb", 0.7471, 0.8525, 0.82], ["Nb", 0.1994, 0.8696, 0.0022], ["O", 0.5841, 0.6559, 0.9928], ["O", 0.3003, 0.7249, 0.4787], ["O", 0.0169, 0.6871, 0.0931], ["Nb", 0.6866, 0.4226, 0.7981], ["Ta", 0.5182, 0.8067, 0.0117], ["O", 0.6303, 0.5572, 0.1726], ["O", 0.9543, 0.6174, 0.5536], ["O", 0.7897, 0.7378, 0.1577], ["O", 0.8167, 0.7116, 0.9484], ["Nb", 0.8271, 0.6561, 0.6496], ["N", 0.7559, 0.9847, 0.742], ["Ta", 0.7384, 0.6117, 0.0569], ["Nb", 0.3301, 0.7741, 0.6274], ["O", 0.5251, 0.069, 0.077], ["O", 0.2309, 0.7327, 0.9221], ["N", 0.7378, 0.2814, 0.769], ["O", 0.7481, 0.346, 0.2141], ["O", 0.7148, 0.6505, 0.5338], ["O", 0.2083, 0.7206, 0.7029], ["O", 0.7851, 0.9369, 0.9692], ["Nb", 0.6801, 0.1272, 0.7513], ["N", 0.887, 0.2012, 0.3519], ["O", 0.2215, 0.0281, 0.9912], ["Ta", 0.5162, 0.8808, 0.4076], ["O", 0.3794, 0.2725, 0.7349], ["O", 0.4247, 0.5109, 0.2733], ["O", 0.943, 0.3211, 0.0226], ["O", 0.1418, 0.2477, 0.3419], ["Nb", 0.0886, 0.3625, 0.9548], ["O", 0.4242, 0.707, 0.1237], ["O", 0.3343, 0.4027, 0.4502], ["N", 0.7375, 0.0285, 0.2137], ["O", 0.1946, 0.3504, 0.6225], ["Ta", 0.685, 0.0379, 0.0487], ["O", 0.3197, 0.5091, 0.8217], ["O", 0.6377, 0.8197, 0.3315], ["O", 0.1132, 0.8419, 0.3687], ["Nb", 0.1215, 0.244, 0.7174], ["O", 0.0006, 0.3804, 0.4923], ["O", 0.4733, 0.5859, 0.492], ["Nb", 0.3433, 0.5558, 0.4093], ["O", 0.3141, 0.1221, 0.1755], ["N", 0.3832, 0.8724, 0.3224], ["Ta", 0.3673, 0.0822, 0.7114], ["O", 0.7536, 0.189, 0.0807], ["O", 0.435, 0.6893, 0.7051], ["O", 0.5193, 0.3086, 0.5466], ["O", 0.26, 0.6373, 0.2876], ["O", 0.5932, 0.507, 0.6811], ["O", 0.218, 0.3146, 0.8682], ["Nb", 0.1929, 0.5975, 0.8342], ["O", 0.0232, 0.1931, 0.6073], ["O", 0.6481, 0.111, 0.9035], ["O", 0.5075, 0.8021, 0.5415], ["O", 0.7234, 0.158, 0.5753], ["O", 0.8493, 0.5123, 0.1174], ["Nb", 0.013, 0.2213, 0.4414], ["Ta", 0.5721, 0.6454, 0.6153], ["Nb", 0.2518, 0.7907, 0.3015], ["O", 0.2099, 0.1134, 0.7397], ["N", 0.7203, 0.4591, 0.9568], ["Nb", 0.8018, 0.3672, 0.0635], ["O", 0.4069, 0.0584, 0.8568], ["O", 0.3822, 0.8958, 0.006], ["Nb", 0.7572, 0.1928, 0.2619], ["O", 0.5881, 0.8572, 0.8786], ["Nb", 0.7743, 0.8766, 0.2594], ["O", 0.5319, 0.3793, 0.8477], ["O", 0.3412, 0.1587, 0.546], ["Nb", 0.3596, 0.3061, 0.5776], ["O", 0.2014, 0.8417, 0.1554], ["O", 0.8099, 0.5277, 0.7339], ["Nb", 0.0675, 0.5059, 0.5638], ["N", 0.8647, 0.9028, 0.3843], ["O", 0.1841, 0.548, 0.4781], ["O", 0.9342, 0.8963, 0.1794], ["O", 0.6156, 0.88, 0.1039], ["O", 0.0952, 0.5305, 0.7181], ["O", 0.1502, 0.2909, 0.0934], ["Ta", 0.0064, 0.95, 0.3279], ["O", 0.672, 0.7277, 0.7229], ["O", 0.0719, 0.0623, 0.2097], ["O", 0.3875, 0.2358, 0.9845], ["Ta", 0.5897, 0.1708, 0.5069], ["Ta", 0.3856, 0.3692, 0.8929], ["Nb", 0.3787, 0.0824, 0.0222], ["N", 0.1097, 0.5155, 0.9449], ["O", 0.3424, 0.9344, 0.6555], ["O", 0.4126, 0.4618, 0.0265], ["O", 0.6321, 0.2091, 0.3577], ["O", 0.0486, 0.0594, 0.4347], ["O", 0.0459, 0.8754, 0.9633]]}, "structure_after_r2scan": {"lattice_angstrom": [[12.072, -0.217, -0.243], [-0.217, 11.717, -0.22], [-0.243, -0.22, 11.857]], "sites_fractional": [["O", 0.8684, 0.7833, 0.7478], ["Nb", 0.4762, 0.5652, 0.1352], ["Nb", 0.1813, 0.1868, 0.2003], ["Nb", 0.9283, 0.7951, 0.0551], ["O", 0.5268, 0.1092, 0.6692], ["O", 0.5291, 0.0312, 0.4469], ["O", 0.0173, 0.2854, 0.8192], ["Nb", 0.7421, 0.8547, 0.8246], ["Nb", 0.1988, 0.8697, 0.9978], ["O", 0.578, 0.6548, 0.9987], ["O", 0.2986, 0.7212, 0.4666], ["O", 0.0077, 0.6904, 0.1061], ["Nb", 0.6811, 0.4246, 0.8055], ["Ta", 0.5133, 0.807, 0.0102], ["O", 0.6267, 0.5625, 0.1795], ["O", 0.9453, 0.6232, 0.5638], ["O", 0.7903, 0.7467, 0.1651], ["O", 0.8093, 0.7112, 0.9574], ["Nb", 0.8185, 0.6561, 0.6551], ["N", 0.744, 0.9836, 0.7435], ["Ta", 0.7313, 0.6131, 0.0653], ["Nb", 0.3338, 0.7682, 0.6196], ["O", 0.5275, 0.0769, 0.0787], ["O", 0.2343, 0.7391, 0.9063], ["N", 0.7335, 0.2841, 0.7815], ["O", 0.7768, 0.3533, 0.2273], ["O", 0.7031, 0.6428, 0.5393], ["O", 0.2143, 0.7035, 0.6855], ["O", 0.7818, 0.9419, 0.9744], ["Nb", 0.6719, 0.1262, 0.7539], ["N", 0.9031, 0.189, 0.3516], ["O", 0.2228, 0.0287, 0.9886], ["Ta", 0.5223, 0.8757, 0.4075], ["O", 0.3759, 0.2655, 0.7287], ["O", 0.4222, 0.5197, 0.2741], ["O", 0.944, 0.3442, 0.0187], ["O", 0.1475, 0.2591, 0.3377], ["Nb", 0.0904, 0.361, 0.9519], ["O", 0.4186, 0.707, 0.1182], ["O", 0.3237, 0.3907, 0.4371], ["N", 0.7444, 0.0358, 0.2143], ["O", 0.1969, 0.3346, 0.6138], ["Ta", 0.682, 0.0411, 0.0518], ["O", 0.3242, 0.5075, 0.8161], ["O", 0.6487, 0.8299, 0.3378], ["O", 0.124, 0.8447, 0.3576], ["Nb", 0.1247, 0.238, 0.7165], ["O", 0.9961, 0.3838, 0.4929], ["O", 0.4522, 0.5737, 0.5059], ["Nb", 0.3302, 0.5481, 0.404], ["O", 0.323, 0.1345, 0.174], ["N", 0.3936, 0.8529, 0.3148], ["Ta", 0.3643, 0.0829, 0.7083], ["O", 0.7535, 0.198, 0.0873], ["O", 0.4393, 0.6972, 0.7086], ["O", 0.5114, 0.3073, 0.5437], ["O", 0.2467, 0.6235, 0.2788], ["O", 0.5861, 0.5031, 0.6865], ["O", 0.2179, 0.3134, 0.8613], ["Nb", 0.1997, 0.5929, 0.8274], ["O", 0.0182, 0.1913, 0.6046], ["O", 0.6468, 0.1112, 0.9063], ["O", 0.5088, 0.7946, 0.5372], ["O", 0.7162, 0.1611, 0.5861], ["O", 0.8439, 0.5241, 0.1287], ["Nb", 0.027, 0.2231, 0.443], ["Ta", 0.5644, 0.6392, 0.6202], ["Nb", 0.2542, 0.7804, 0.2935], ["O", 0.207, 0.1051, 0.7288], ["N", 0.7156, 0.4609, 0.9674], ["Nb", 0.8059, 0.3714, 0.069], ["O", 0.4018, 0.0574, 0.8538], ["O", 0.3831, 0.901, 0.0083], ["Nb", 0.7669, 0.1997, 0.2694], ["O", 0.5839, 0.8562, 0.8825], ["Nb", 0.782, 0.8844, 0.266], ["O", 0.5295, 0.3768, 0.8486], ["O", 0.3357, 0.1502, 0.5359], ["Nb", 0.3527, 0.3002, 0.5662], ["O", 0.2073, 0.8353, 0.1474], ["O", 0.803, 0.5297, 0.7391], ["Nb", 0.0594, 0.516, 0.5601], ["N", 0.8833, 0.9093, 0.3865], ["O", 0.1782, 0.5434, 0.4749], ["O", 0.9356, 0.911, 0.1793], ["O", 0.6124, 0.8847, 0.1061], ["O", 0.0953, 0.5145, 0.7139], ["O", 0.1511, 0.2873, 0.0857], ["Ta", 0.0218, 0.9559, 0.3268], ["O", 0.6686, 0.7244, 0.7296], ["O", 0.0912, 0.0606, 0.2069], ["O", 0.3867, 0.2361, 0.9796], ["Ta", 0.5887, 0.1747, 0.506], ["Ta", 0.3847, 0.3667, 0.8872], ["Nb", 0.3806, 0.0842, 0.0242], ["N", 0.1235, 0.5162, 0.9415], ["O", 0.3395, 0.9293, 0.647], ["O", 0.4094, 0.4605, 0.0254], ["O", 0.6472, 0.2148, 0.3669], ["O", 0.079, 0.0671, 0.4338], ["O", 0.0449, 0.8656, 0.9652]]}, "run_times": ["r²SCAN and HSE06 on the channel's crystal in our DFT code (8 atoms): 8 s on 16 vCPUs (Intel Xeon).", "melt, quench and vibrations of the glass with PET-MAD, 6 runs (101 atoms): 1,889 to 2,760 s each on 4 vCPUs (AMD EPYC).", "r²SCAN relaxation of the glass in our DFT code, 6 runs (101 atoms): 226 to 754 s each on 16 vCPUs (Intel Xeon).", "levels of the glass in our DFT code, once with HSE06 and twice with dielectric-dependent PBE0, 6 runs (101 atoms): 436 to 620 s each on 16 vCPUs (Intel Xeon).", "melt and quench of the insulator on the channel with PET-MAD, 10 runs (271 atoms): 538 to 1,910 s each on 16 vCPUs (AMD EPYC, Intel Xeon).", "r²SCAN relaxation of the stack in our DFT code, 10 runs (367 atoms): 286 to 766 s each on 16 vCPUs (Intel Xeon)."]}